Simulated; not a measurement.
{"formula": "Rb2LiAlSb2", "space_group": "Ibam", "property": "refractive index and optical absorption", "method": {"name": "r²SCAN+rVV10 by independent particles, moved to HSE06's gap, without excitons, local fields, phonons or spin–orbit coupling", "program": "dft", "known_error": "In our tests on 54 crystals with direct gaps over 1.2 eV, it missed the refractive index measured below the gap by 3% on average, while Abbe numbers were about a quarter too high, and absorption near the edge was often only half the measured."}, "notes": ["If p, d or f levels of Sb form a band edge, spin–orbit coupling mixes them, which can brighten a weak or forbidden transition, though not one that parity forbids.", "The onsets share the error of HSE06's gap. In our tests on 150 semiconductors to which it gave 1 to 4 eV, HSE06 missed the measured gap by 0.3 eV on average, and was up to about 1 eV too narrow in ionic ones.", "The remaining notes are on the crystal's structure and ground state.", "The gap in r²SCAN+rVV10 is typically 20 to 30% too narrow, by our tests.", "With spin–orbit coupling a gap in r²SCAN+rVV10 is usually too narrow, so it needn't be nearer the real one than the gap without."], "caution": "Some of these results are doubtful; see the notes after them.", "values": {"refractive_index_at_long_wavelengths": 2.7, "electronic_permittivity": 7.29, "refractive_index_at_589_nm": 3.35, "refractive_index_at_589_nm_by_polarisation": {"along a": 3.4, "along b": 3.1, "along c": 3.52}, "birefringence_at_long_wavelengths": 0.192, "birefringence_at_589_nm": 0.423, "abbe_number": null, "onset_of_direct_absorption_at_1_per_μm_eV": 2.11, "onset_above_band_gap_eV": 0.32, "onset_of_direct_absorption_at_10_per_μm_eV": 2.62, "direct_absorption_at_589_nm_per_μm": 0.97, "efficiency_of_an_ideal_solar_cell_0.5_μm_thick_by_direct_absorption_percent": 17.6}, "structure": {"cell": {"a": 6.831, "b": 16.36, "c": 6.815}, "sites": [["Rb", "8j", 0.2317, 0.172, 0], ["Li", "4a", 0, 0, 0.25], ["Al", "4b", 0.5, 0, 0.25], ["Sb", "8j", 0.2258, 0.4092, 0]], "relaxed_in": "r²SCAN+rVV10", "starting_structure": "a calculated one from the Open Quantum Materials Database"}, "ground_state": {"method": "r²SCAN+rVV10", "program": "dft", "energy_above_hull_meV_per_atom": 0, "magnetic_order": "none"}, "notes_on_the_results": {"notes": ["Every transition is moved up by 0.25 eV, which makes the least direct gap 1.83 eV, as in HSE06. The band gap in HSE06 is 1.78 eV, and without phonons nothing is absorbed between the two.", "The transition across r²SCAN+rVV10's least direct gap, at Γ, is forbidden or nearly so: its Kane energy 2|p|²/m is under 0.01 eV. The first transition at that point whose mean Kane energy is 1 eV or more lies 0.39 eV higher.", "The polarisations' onsets lie close together: their spread, from where one reaches 1 per μm to where all do, is 0.05 eV.", "Up to 9 eV, the mean ε₂, smoothed by 0.1 eV, has a peak of 13 at 4.3 eV.", "Light of 589 nm lies above the direct gap, so the index there is the real part of a complex one, which we haven't tested and which can change fast with the wavelength. The mean index rises by 0.4557 from 656 to 486 nm, for an Abbe number of 5.2, which doesn't count, since the crystal absorbs at or near those wavelengths.", "Sunlight (AM1.5G) offers 20.1 mA/cm² above the band gap of 1.78 eV, of which a film 500 nm thick on a mirror, with no reflection at its front, absorbs 13.0. With only the radiative loss of a perfect absorber with that gap, a film's efficiency would be 17.6%.", "Spin–orbit coupling, which is left out, narrows the least direct gap by 0.20 eV, and may move the onsets by as much. The absorption at 589 nm could then be much stronger."]}, "run_times": {"this_property": ["HSE06 single point with band energies (12 atoms, 32 k-points, bands at 7 k-points): 26 s on 16 vCPUs (Intel Xeon).", "r²SCAN+rVV10 single point with independent-particle optics (12 atoms, 48 k-points, 121 bands, k·p interpolation between the k-points): 2.0 min on 4 vCPUs (Intel Xeon).", "r²SCAN+rVV10 single point with independent-particle optics (12 atoms, 48 k-points, 1 k-point for the optics, 24 empty bands): 63 s on 4 vCPUs (Intel Xeon).", "Together these used 19 vCPU-minutes."]}}